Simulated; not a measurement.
{"formula": "ZnIn2Se4", "space_group": "I-4", "property": "phonon spectrum", "method": {"name": "harmonic phonons by finite displacements in r²SCAN+rVV10", "program": "The DFT code for the forces and phonopy 4.13 for the interpolation, with our own scripts for the force constants and sums", "known_error": "In our tests of r²SCAN on insulators without moments, the highest optical frequency at Γ, without any longitudinal shift, was typically 1.3% from the measured one (91 crystals) and the entropy at 298 K 1.2% (62), with nine in ten within about 6 and 4%, but one soft polar mode was 30% too low."}, "notes": ["The force constants are from frozen waves at 4 distinct wavevectors, on a superlattice that is at least 11 Å across.", "The LO–TO splitting is from Born charges and ε∞ found by perturbation theory with r²SCAN.", "The optical frequencies at Γ are without the shift of the longitudinal modes.", "The sums over the modes are given whether or not the crystal survives to each temperature, and leave out anharmonicity and thermal expansion.", "An instability between the calculated wavevectors could be missed, as could a weak one to a uniform strain.", "The Debye temperature is that of a Debye spectrum with the same mean frequency, and can lie far from the usual one, which rests on the sound waves.", "The dispersion's lines are in the reciprocal axes of the conventional cell, and run from Γ up to the wave that doubles the primitive cell. A point with * is interpolated, which is least sure for the lowest branches, and can make a real mode imaginary. At ζ = 0 the longitudinal modes have their shift for that direction.", "Wavevectors q are in the reciprocal axes of the conventional cell.", "The remaining notes are on the crystal's structure and ground state.", "The gap in r²SCAN+rVV10 is typically 20 to 30% too narrow, by our tests."], "values": {"has_imaginary_modes": false, "highest_frequency_cm-1": 239, "optical_frequencies_at_gamma_cm-1": [67, 67, 76, 85, 85, 100, 136, 180, 186, 186, 192, 199, 201, 201, 209, 212, 212, 220], "highest_longitudinal_frequency_at_gamma_cm-1": 239, "frequencies_at_zone_boundary_cm-1": {"q = (1/2, 1/2, 0)": [33, 44, 49, 49, 58, 66, 74, 91, 107, 153, 174, 177, 187, 193, 202, 204, 206, 212, 212, 219, 226], "q = (1/2, 0, 1/2)": [40, 53, 63, 65, 72, 75, 81, 87, 94, 140, 155, 175, 193, 196, 199, 202, 207, 216, 218, 222, 227], "q = (0, 0, 1)": [48, 48, 54, 54, 63, 75, 79, 79, 83, 135, 172, 187, 187, 192, 204, 204, 210, 215, 215, 216, 238]}, "dispersion_cm-1": {"(ζ, 0, 0)": {"ζ = 0": [0, 0, 0, 67, 67, 75, 85, 86, 100, 136, 180, 186, 190, 192, 199, 201, 209, 211, 212, 220, 234], "ζ = 1/4*": [30, 34, 42, 64, 72, 76, 79, 83, 99, 136, 170, 182, 192, 196, 198, 204, 204, 214, 215, 220, 232], "ζ = 1/2*": [44, 51, 54, 65, 77, 79, 79, 85, 94, 140, 156, 175, 191, 197, 201, 204, 207, 215, 219, 220, 227], "ζ = 3/4*": [49, 53, 56, 63, 66, 73, 83, 84, 86, 138, 165, 175, 189, 196, 204, 208, 209, 213, 218, 220, 228], "ζ = 1": [48, 48, 54, 54, 63, 75, 79, 79, 83, 135, 172, 187, 187, 192, 204, 204, 210, 215, 215, 216, 238]}, "(ζ, ζ, 0)": {"ζ = 0": [0, 0, 0, 67, 67, 75, 85, 86, 100, 136, 180, 186, 190, 192, 199, 201, 209, 211, 212, 220, 234], "ζ = 1/8*": [17, 25, 35, 65, 71, 74, 81, 84, 100, 136, 174, 184, 192, 195, 198, 202, 206, 212, 214, 220, 233], "ζ = 1/4*": [30, 46, 55, 59, 67, 74, 76, 82, 102, 139, 170, 180, 193, 196, 198, 203, 206, 212, 217, 218, 229], "ζ = 3/8*": [35, 49, 53, 56, 61, 69, 70, 89, 105, 147, 172, 178, 189, 194, 200, 203, 207, 210, 215, 218, 226], "ζ = 1/2": [33, 44, 49, 49, 58, 66, 74, 91, 107, 153, 174, 177, 187, 193, 202, 204, 206, 212, 212, 219, 226]}, "(0, 0, ζ)": {"ζ = 0": [0, 0, 0, 67, 67, 76, 85, 85, 106, 136, 180, 186, 186, 192, 201, 201, 201, 212, 212, 220, 239], "ζ = 1/4*": [16, 16, 24, 66, 66, 75, 84, 84, 103, 136, 181, 186, 186, 188, 202, 202, 206, 212, 212, 219, 239], "ζ = 1/2*": [30, 30, 46, 63, 63, 70, 82, 82, 97, 137, 178, 186, 187, 187, 203, 203, 211, 213, 213, 216, 238], "ζ = 3/4*": [42, 42, 58, 58, 63, 67, 80, 80, 89, 136, 173, 187, 187, 190, 204, 204, 212, 214, 214, 215, 238], "ζ = 1": [48, 48, 54, 54, 63, 75, 79, 79, 83, 135, 172, 187, 187, 192, 204, 204, 210, 215, 215, 216, 238]}}, "density_of_states": {"bin_width_cm-1": 20, "percent_of_modes": [0, 3, 12, 17, 9, 2, 2, 4, 8, 12, 25, 6]}, "mean_frequency_cm-1": 141, "mean_frequency_by_element_cm-1": {"Zn": 143, "In": 126, "Se": 148}, "debye_temperature_of_the_mean_frequency_K": 270, "widest_gap_cm-1": 21, "branch_groups": [{"branches": 9, "range_cm-1": [0, 114], "kinetic_energy_percent": {"Se": 48, "In": 38, "Zn": 14}}, {"branches": 12, "range_cm-1": [135, 239], "kinetic_energy_percent": {"Se": 64, "In": 22, "Zn": 14}}], "zero_point_energy_meV_per_atom": 26.2, "vibrational_free_energy_meV_per_atom": {"50 K": 25, "100 K": 19, "200 K": -5, "298 K": -40, "600 K": -191, "1000 K": -452}, "vibrational_entropy_J_per_K_mol_atoms": {"50 K": 6.2, "100 K": 15.6, "200 K": 29.7, "298 K": 39.0, "600 K": 56.0, "1000 K": 68.7}, "isochoric_heat_capacity_J_per_K_mol_atoms": {"50 K": 9.6, "100 K": 17.5, "200 K": 22.6, "298 K": 23.8, "600 K": 24.7, "1000 K": 24.8}, "isochoric_specific_heat_at_298_K_J_per_g_K": 0.273, "mean_on_site_force_constant_N_per_m": {"Zn": 95, "In": 143, "Se": 121}, "rms_displacement_along_one_axis_at_298_K_Å": {"Zn": 0.121, "In": 0.114, "Se": 0.11}, "rms_displacement_along_one_axis_at_0_K_Å": {"Zn": 0.05, "In": 0.042, "Se": 0.045}, "rms_displacement_by_axis_at_298_K_Å": {"Zn": {"c": 0.124, "perpendicular to c": 0.12}, "In": {"c": 0.111, "perpendicular to c": 0.115}, "Se": {"c": 0.111, "perpendicular to c": 0.11}}}, "structure": {"cell": {"a": 5.702, "c": 11.535}, "sites": [["Zn", "2a", 0, 0, 0], ["In", "2b", 0, 0, 0.5], ["In", "2c", 0, 0.5, 0.25], ["Se", "8g", 0.2153, 0.2635, 0.8685]], "relaxed_in": "r²SCAN+rVV10", "starting_structure": "a measured one from the Crystallography Open Database"}, "ground_state": {"method": "r²SCAN+rVV10", "program": "dft", "energy_above_hull_meV_per_atom": 0, "magnetic_order": "none"}, "notes_on_the_results": {"notes": ["The zone's boundary is listed only where a wave doubles the cell. The softest mode there has 47% of its kinetic energy on In and 44% on Se. In moves furthest."]}, "run_times": {"this_property": ["r²SCAN+rVV10 single point, 13 runs (7 atoms, 128 k-points): 16 to 24 s each on 4 vCPUs (AMD EPYC), summing to 4.7 min.", "r²SCAN+rVV10 single point, 38 runs (14 atoms, 64 k-points): 13 to 25 s each on 16 vCPUs (AMD EPYC), summing to 12 min.", "r²SCAN DFPT permittivity and Born charges with their ground state (7 atoms, 128 k-points, further k-points of its own for the field's response): 40 s on 16 vCPUs (AMD EPYC).", "phonopy, phonon spectrum and thermal properties from given force constants (7 atoms): 2 s on 4 vCPUs (Intel Xeon).", "phonopy, phonon density of states from given force constants (7 atoms): 2 s on 4 vCPUs (Intel Xeon).", "phonopy, phonon dispersion from given force constants (7 atoms): 1 s on 4 vCPUs (Intel Xeon).", "Together these used 3.6 vCPU-hours."]}}